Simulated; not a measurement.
{"formula": "Li4PbO4", "space_group": "Cmcm", "property": "refractive index and optical absorption", "method": {"name": "r²SCAN by independent particles, moved to HSE06's gap, without excitons, local fields, phonons or spin–orbit coupling", "program": "dft", "known_error": "In our tests on 54 crystals with direct gaps over 1.2 eV, it missed the refractive index measured below the gap by 3% on average, while Abbe numbers were about a quarter too high, and absorption near the edge was often only half the measured."}, "notes": ["If p, d or f levels of Pb form a band edge, spin–orbit coupling mixes them, which can brighten a weak or forbidden transition, though not one that parity forbids, and can shrink the spread between polarisations.", "The onsets share the error of HSE06's gap. In our tests on 150 semiconductors to which it gave 1 to 4 eV, HSE06 missed the measured gap by 0.3 eV on average, and was up to about 1 eV too narrow in ionic ones.", "The remaining notes are on the crystal's structure and ground state.", "The gap in r²SCAN is typically 20 to 30% too narrow, by our tests."], "values": {"refractive_index_at_long_wavelengths": 1.93, "electronic_permittivity": 3.71, "refractive_index_at_589_nm": 2.02, "refractive_index_at_589_nm_by_polarisation": {"along a": 2.07, "along b": 1.97, "along c": 2.01}, "birefringence_at_long_wavelengths": 0.104, "birefringence_at_589_nm": 0.105, "abbe_number": 11, "onset_of_direct_absorption_at_1_per_μm_eV": 3.03, "onset_above_band_gap_eV": 0.03, "onset_of_direct_absorption_at_10_per_μm_eV": 3.41, "direct_absorption_at_589_nm_per_μm": 0, "efficiency_of_an_ideal_solar_cell_0.5_μm_thick_by_direct_absorption_percent": 4.2}, "structure": {"cell": {"a": 8.325, "b": 7.177, "c": 6.54}, "sites": [["Li", "8e", 0.1537, 0, 0], ["Li", "8g", 0.146, 0.2569, 0.25], ["Pb", "4c", 0, 0.6434, 0.25], ["O", "8f", 0, 0.2071, 0.0219], ["O", "8g", 0.2245, 0.5155, 0.25]], "relaxed_in": "r²SCAN", "starting_structure": "a measured one from the Crystallography Open Database"}, "ground_state": {"method": "r²SCAN", "program": "dft", "energy_above_hull_meV_per_atom": 0, "magnetic_order": "none"}, "notes_on_the_results": {"notes": ["Every transition is moved up by 1.06 eV, which makes the least direct gap 3.00 eV, as in HSE06. That is also its band gap.", "The transition across r²SCAN's least direct gap, at Γ, is weak: its Kane energy 2|p|²/m is 0.97 eV, as a mean over polarisations (0.00 along a, 2.9 along b and 0.00 along c). The first transition at that point whose mean Kane energy is 1 eV or more lies 0.12 eV higher.", "Some polarisation reaches 1 per μm at 3.00 eV, and at 3.12 eV all of them do, a spread of 0.11 eV. By axis, it is first reached at 3.12 eV along a, 3.00 eV along b and 3.06 eV along c.", "Up to 10 eV, the mean ε₂, smoothed, has peaks of 3.9 at 4.9 eV and 2.1 at 6.5 eV.", "Sunlight (AM1.5G) offers 1.8 mA/cm² above the band gap of 3.00 eV, of which a film 500 nm thick on a mirror, with no reflection at its front, absorbs 1.7. With only the radiative loss of a perfect absorber with that gap, a film's efficiency would be 4.2%."]}, "run_times": {"this_property": ["HSE06 single point (18 atoms, 64 k-points): 15 s on 16 vCPUs (AMD EPYC).", "r²SCAN single point with independent-particle optics, 2 runs (18 atoms, 96 k-points): 15 s (1 k-point for the optics, 25 empty bands) and 4.4 min (47 empty bands) on 4 vCPUs (AMD EPYC).", "Together these used 23 vCPU-minutes."]}}